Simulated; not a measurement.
{"formula": "V2RuN", "space_group": "R3m", "property": "electric field gradients and quadrupole couplings", "method": {"name": "r²SCAN", "program": "dft", "known_error": "In our tests on 74 crystals, 83 quadrupole couplings of various elements lay typically 10% from the measured ones, and within 25% four times in five, though small ones can be far off."}, "notes": ["The gradients are for atoms at rest. Vzz is the tensor's principal value of largest size. A coupling is the size of eQVzz/h, for the isotope's tabulated quadrupole moment Q (Stone, IAEA, INDC(NDS)-0833, 2021). A site's number counts its element's sites in the structure's order."], "caution": "Some of these results are doubtful; see the notes after them.", "values": {"sites": {"V1": {"Vzz_1e21_V_per_m2": -1.9, "asymmetry": 0.0, "Vzz_axis": "along c", "isotope": "51V", "quadrupole_coupling_size_MHz": 2.38, "highest_NQR_line_MHz": 0.511}, "V2": {"Vzz_1e21_V_per_m2": -1.69, "asymmetry": 0.0, "Vzz_axis": "along c", "isotope": "51V", "quadrupole_coupling_size_MHz": 2.13, "highest_NQR_line_MHz": 0.456}, "Ru": {"Vzz_1e21_V_per_m2": -5.4, "asymmetry": 0.0, "isotope": "101Ru", "quadrupole_coupling_size_MHz": 60.0, "highest_NQR_line_MHz": 18.0}, "N": {"Vzz_1e21_V_per_m2": 0.46, "asymmetry": 0.0, "isotope": "14N", "quadrupole_coupling_size_MHz": 0.228, "highest_NQR_line_MHz": 0.171}}}, "structure": {"cell": {"a": 2.823, "c": 19.308}, "sites": [["V", "3a", 0, 0, 0], ["V", "3a", 0, 0, 0.2166], ["Ru", "3a", 0, 0, 0.4392], ["N", "3a", 0, 0, 0.6078]], "relaxed_in": "r²SCAN", "starting_structure": "a calculated one from the Alexandria database"}, "ground_state": {"method": "r²SCAN", "program": "dft", "energy_above_hull_meV_per_atom": 58, "magnetic_order": "none"}, "notes_on_the_results": {"notes": ["By Löwdin's projections, V1's d orbitals hold 3.83 electrons, and dxy + dx²−y² − (dxz + dyz)/2 − dz² is −0.01, with z along the axis of Vzz; V2's d orbitals hold 3.87 electrons, and dxy + dx²−y² − (dxz + dyz)/2 − dz² is −0.02, with z along the axis of Vzz. These counts move charge from anions to cations, so they compare only between sites with like neighbours, and to about 0.03 electron. A positive imbalance makes Vzz more positive, but uneven p orbitals, which aren't counted, often outweigh it.", "At Ru and N, a coarser mesh of k-points may change the gradient by up to a quarter, or by 0.04 × 10²¹ V/m² where it is small."]}, "run_times": {"this_property": ["r²SCAN single point with electric field gradients, 2 runs (4 atoms): 13 s (10,800 k-points) and 25 s (25,600 k-points) on 16 vCPUs (AMD EPYC).", "r²SCAN single point (4 atoms, 6,125 k-points): 32 s on 4 vCPUs (AMD EPYC).", "Together these used 12 vCPU-minutes."]}}